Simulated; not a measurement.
{"material": "amorphous SiO₂/largely crystalline HfO₂ with an oxide layer of 75% Al and 25% La", "family": "dipole layers between amorphous silica and largely crystalline hafnia", "design": {"dopant": "Al", "codopant": "La", "share": 25}, "added_cations_1e14_per_cm2": {"Al": 5.44, "La": 1.81}, "method": "Learned potentials made this structure. NEP89 quenched the two films, and PET-MAD relaxed them, and then, with every mass set to 25 u, melted the middle of the stack at 5000 K, held it at 3200 K for 4.5 ps, cooled it to 1400 K in 9 ps and then to 100 K, and relaxed it. r²SCAN at 500 eV (PAW, Γ point, dipole correction) then relaxed it for up to 12 steps, towards 0.12 eV/Å. Atoms tagged 0 stayed where the potentials put them, and those tagged 2 moved as one body. The undoped stacks' and crystalline oxides' values were calculated beforehand in the DFT code, with the same PAW files. A threshold shift is the vacuum step of a blank, which is the same stack with a layer of HfO₂, less this stack's.", "check_against_measurements": "This method missed its check: for six elements, differences between mean shifts were 0.32 V off, where 0.25 was allowed and predicting no change gives 0.44. That supports a large change's direction, and not its size. The other quantities are unchecked. Measured with Al alone, in other stacks: +40 mV for each 10¹⁴/cm² (Suarez-Segovia et al., IEEE Electron Device Letters), and +0.12 V for 0.56 nm of its oxide (Zheng et al., IEEE Transactions on Electron Devices, 2022).", "limits": "There is no silicon channel, gate metal or fixed charge, and the layer was put at the interface by hand. The potentials have no explicit long-range electrostatics. PET-MAD's energies favour large dipoles more than r²SCAN's do, so it probably exaggerates differences between layers. The slab's free faces can set its gap. The melt's height is fixed by an assumed volume for each oxide, which the added thickness mostly repeats.", "note": "This is one small glass. Its step scatters from glass to glass by 0.6 to 1.2 V, depending on the layer, so only the mean of many is a prediction. A state's shares are as the DFT code divides it among the atoms, and another division would give other shares.", "zero_of_the_shifts": "The blank only adds HfO₂ to HfO₂, which should shift nothing, yet its vacuum step lies 0.26 ± 0.05 V from that of the stack with no layer, for an unknown cause. So the zero of these shifts is unsure by about that much, and those from the blank were mostly more negative than the measured ones. This layer's mean shift is negative from the blank and positive from the stack with no layer, so the calculation doesn't show which way it moves a threshold.", "threshold_shift_of_all_cells_V": {"mean": -0.22, "standard_error": 0.081, "cells": 126, "mean_from_the_stack_with_no_layer": 0.052}, "r2SCAN": {"vacuum_step_hafnia_less_silica_eV": -1.379, "slab_gap_eV": 4.345, "highest_filled_state_shares": {"Si": 0.04, "O": 0.95, "Hf": 0.0, "Al": 0.0, "La": 0.02}, "lowest_empty_state_shares": {"Si": 0.0, "O": 0.4, "Hf": 0.6, "Al": 0.0, "La": 0.0}, "threshold_shift_V": -0.025, "largest_force_left_eV_per_angstrom": 0.056, "dopants": {"Al": {"effective_coordination_number": 4.07, "oxygen_bond_angstrom": 1.783, "share_of_its_oxygens_on_Si": 0.37, "share_of_its_oxygens_on_Hf": 0.53}, "La": {"effective_coordination_number": 3.77, "oxygen_bond_angstrom": 2.318, "share_of_its_oxygens_on_Si": 0.56, "share_of_its_oxygens_on_Hf": 0.33}}, "Si_O_Si_bridges": 43, "oxygens_on_one_Si": 10, "O_O_bonds": 0}, "structure_from_the_learned_potentials": {"cell_angstrom": [10.5, 10.5, 29.0], "elements": "Si O Si O O Si Si O Si O O O O Si O Si O O O O Si O Si O O Si Si Si O O O O Si O O Si O O O Si O O O Si O Si O O O O O O O Si Si O O O O O O O Si Si Si O Si O O Si O O O Hf O O O Hf Hf O Hf O O O O O O O O O O Hf O O O Hf O O O Hf O O O O O Hf O O O Hf O Hf O Hf Hf O Hf O O O O O Hf Hf O Hf Hf O O O Hf O Hf Hf O O Hf O O O Hf O Hf Hf Al O O Al O Al Al La O O O La Al O O O O O Al O", "tags": "00001100011011111111101000011110101011010100110101001100111000000000110012211121221212212221111111212211222122122122121112221111221221122122211111111111111111111111", "positions_angstrom": [[4.75, 7.036, 8.773], [2.42, 5.132, 6.027], [0.911, 1.338, 6.292], [9.968, 1.146, 5.523], [8.599, 10.031, 13.134], [7.112, 5.482, 9.396], [4.015, 5.354, 6.405], [6.361, 6.863, 8.983], [9.177, 10.267, 5.956], [0.041, 8.668, 9.984], [4.557, 2.597, 11.198], [8.077, 5.046, 8.126], [0.613, 3.794, 10.528], [3.187, 10.203, 9.78], [5.938, 4.416, 9.815], [0.403, 10.175, 10.582], [4.264, 7.284, 10.273], [9.058, 7.288, 12.677], [4.203, 0.629, 8.901], [2.449, 8.769, 9.3], [1.688, 4.617, 9.596], [4.184, 5.686, 8.014], [8.125, 8.492, 13.46], [8.884, 2.545, 8.238], [4.571, 6.675, 5.617], [6.017, 2.934, 6.38], [1.333, 4.062, 6.621], [5.23, 1.133, 11.442], [9.12, 9.499, 17.954], [4.937, 5.19, 12.034], [4.185, 10.298, 11.229], [9.097, 10.41, 7.596], [0.182, 3.424, 12.088], [2.568, 8.235, 5.636], [1.799, 0.436, 10.199], [8.727, 3.839, 7.265], [0.415, 10.124, 12.176], [6.41, 1.052, 10.254], [7.56, 3.459, 6.175], [8.53, 5.793, 12.245], [10.188, 4.301, 6.628], [7.437, 5.425, 13.386], [1.618, 2.688, 5.786], [0.97, 7.788, 8.989], [1.168, 6.21, 9.348], [9.928, 0.495, 13.146], [4.386, 8.223, 7.713], [9.87, 2.02, 12.426], [6.209, 0.022, 7.632], [9.737, 0.661, 9.998], [0.701, 8.116, 7.454], [10.209, 9.089, 5.436], [3.15, 4.566, 10.269], [6.061, 1.941, 14.326], [6.171, 10.5, 6.002], [0.667, 1.459, 7.892], [8.05, 5.715, 10.704], [6.624, 8.331, 12.858], [8.309, 4.341, 16.46], [5.818, 1.536, 5.541], [7.659, 10.104, 5.426], [1.819, 3.884, 8.142], [4.148, 8.184, 6.09], [5.887, 1.155, 8.742], [1.2, 8.951, 6.15], [4.926, 4.071, 5.988], [9.696, 1.158, 8.482], [5.078, 9.391, 5.501], [9.727, 4.708, 12.531], [4.638, 4.188, 10.804], [1.77, 10.483, 6.162], [5.759, 2.565, 7.951], [1.328, 7.808, 19.831], [4.245, 2.54, 23.15], [0.245, 9.544, 21.561], [4.117, 4.237, 19.722], [2.234, 1.139, 16.242], [5.238, 9.531, 19.431], [6.911, 7.79, 22.047], [1.32, 9.633, 17.997], [4.248, 6.039, 23.148], [3.102, 0.791, 23.571], [1.344, 0.788, 19.941], [5.544, 7.788, 23.519], [9.521, 6.661, 17.619], [0.247, 6.042, 21.561], [5.495, 9.543, 21.563], [1.63, 5.976, 17.968], [0.292, 4.29, 23.516], [8.021, 2.54, 21.758], [8.023, 6.04, 21.756], [2.688, 4.225, 18.336], [6.648, 0.764, 19.874], [1.401, 5.697, 14.88], [4.135, 5.557, 17.529], [5.339, 5.972, 19.373], [9.329, 4.262, 19.094], [3.834, 9.674, 17.955], [8.351, 4.29, 23.569], [0.053, 6.11, 19.335], [5.492, 2.541, 21.562], [3.103, 7.791, 23.57], [1.351, 2.61, 18.076], [9.296, 7.767, 19.849], [0.242, 2.539, 21.558], [9.497, 2.539, 23.146], [3.101, 4.291, 23.574], [2.853, 7.787, 16.139], [5.543, 4.289, 23.518], [9.499, 9.539, 23.149], [9.319, 0.919, 19.617], [9.496, 6.039, 23.146], [0.295, 0.791, 23.518], [3.296, 5.983, 15.689], [1.66, 4.29, 22.045], [2.773, 9.541, 21.759], [2.629, 0.77, 18.338], [5.495, 6.04, 21.562], [6.644, 9.52, 17.961], [6.594, 7.792, 19.915], [1.318, 4.33, 19.936], [8.353, 0.792, 23.573], [4.247, 9.54, 23.148], [6.91, 0.79, 22.048], [0.012, 0.555, 14.619], [10.458, 9.541, 19.484], [7.92, 0.67, 18.176], [3.97, 2.487, 17.785], [2.77, 2.541, 21.76], [2.774, 6.039, 21.759], [5.401, 2.517, 19.436], [5.543, 0.792, 23.52], [1.66, 0.79, 22.044], [7.959, 7.833, 18.332], [7.601, 1.953, 14.83], [8.022, 9.541, 21.765], [1.662, 7.79, 22.045], [0.04, 3.148, 15.356], [8.353, 7.788, 23.573], [0.294, 7.792, 23.517], [6.909, 4.29, 22.045], [6.91, 6.007, 18.059], [2.594, 8.014, 18.076], [10.465, 2.614, 19.502], [7.716, 4.327, 18.187], [6.981, 2.575, 18.034], [5.88, 1.081, 12.908], [5.752, 5.013, 13.575], [5.009, 1.319, 15.387], [1.433, 3.964, 14.631], [3.669, 2.182, 16.017], [9.491, 6.145, 15.368], [4.715, 6.231, 14.36], [8.329, 8.052, 15.012], [1.513, 3.459, 12.991], [4.617, 7.806, 12.363], [8.764, 2.806, 15.796], [2.886, 3.757, 15.681], [4.147, 0.864, 19.74], [6.656, 4.269, 19.862], [5.522, 3.444, 14.153], [9.431, 1.618, 16.996], [0.497, 1.469, 15.988], [4.138, 7.653, 19.388]]}, "structure_after_r2SCAN": {"cell_angstrom": [10.5, 10.5, 29.0], "elements": "Si O Si O O Si Si O Si O O O O Si O Si O O O O Si O Si O O Si Si Si O O O O Si O O Si O O O Si O O O Si O Si O O O O O O O Si Si O O O O O O O Si Si Si O Si O O Si O O O Hf O O O Hf Hf O Hf O O O O O O O O O O Hf O O O Hf O O O Hf O O O O O Hf O O O Hf O Hf O Hf Hf O Hf O O O O O Hf Hf O Hf Hf O O O Hf O Hf Hf O O Hf O O O Hf O Hf Hf Al O O Al O Al Al La O O O La Al O O O O O Al O", "tags": "00001100011011111111101000011110101011010100110101001100111000000000110012211121221212212221111111212211222122122122121112221111221221122122211111111111111111111111", "positions_angstrom": [[4.75, 7.036, 8.773], [2.42, 5.132, 6.027], [0.911, 1.338, 6.292], [9.968, 1.146, 5.523], [8.506, 10.075, 12.995], [7.09, 5.472, 9.377], [4.015, 5.354, 6.405], [6.361, 6.863, 8.983], [9.177, 10.267, 5.956], [0.065, 8.659, 10.021], [4.516, 2.612, 11.16], [8.077, 5.046, 8.126], [0.546, 3.821, 10.485], [3.166, 10.218, 9.754], [5.907, 4.419, 9.796], [0.39, 10.183, 10.593], [4.221, 7.283, 10.25], [8.975, 7.322, 12.638], [4.191, 0.639, 8.884], [2.44, 8.787, 9.268], [1.66, 4.624, 9.583], [4.184, 5.686, 8.014], [8.02, 8.553, 13.356], [8.884, 2.545, 8.238], [4.571, 6.675, 5.617], [6.017, 2.934, 6.38], [1.333, 4.062, 6.621], [5.184, 1.154, 11.418], [8.814, 9.626, 17.821], [4.899, 5.207, 12.01], [4.151, 10.313, 11.206], [9.097, 10.41, 7.596], [0.093, 3.451, 12.03], [2.568, 8.235, 5.636], [1.785, 0.442, 10.208], [8.727, 3.839, 7.265], [0.386, 10.186, 12.196], [6.388, 1.056, 10.261], [7.56, 3.459, 6.175], [8.459, 5.819, 12.22], [10.188, 4.301, 6.628], [7.366, 5.46, 13.369], [1.618, 2.688, 5.786], [0.97, 7.788, 8.989], [1.16, 6.215, 9.34], [9.816, 0.554, 13.084], [4.386, 8.223, 7.713], [9.752, 2.064, 12.345], [6.209, 0.022, 7.632], [9.722, 0.652, 9.994], [0.701, 8.116, 7.454], [10.209, 9.089, 5.436], [3.108, 4.576, 10.275], [5.895, 1.988, 14.319], [6.171, 10.5, 6.002], [0.667, 1.459, 7.892], [8.022, 5.71, 10.682], [6.544, 8.368, 12.726], [8.058, 4.457, 16.358], [5.818, 1.536, 5.541], [7.659, 10.104, 5.426], [1.819, 3.884, 8.142], [4.148, 8.184, 6.09], [5.887, 1.155, 8.742], [1.2, 8.951, 6.15], [4.926, 4.071, 5.988], [9.696, 1.158, 8.482], [5.078, 9.391, 5.501], [9.664, 4.744, 12.508], [4.604, 4.204, 10.783], [1.77, 10.483, 6.162], [5.759, 2.565, 7.951], [1.002, 7.933, 19.693], [3.888, 2.66, 23.013], [-0.112, 9.664, 21.425], [3.796, 4.353, 19.622], [2.02, 1.257, 16.132], [4.934, 9.642, 19.29], [6.554, 7.91, 21.91], [1.017, 9.759, 17.857], [3.891, 6.159, 23.012], [2.745, 0.911, 23.435], [1.009, 0.912, 19.801], [5.187, 7.909, 23.382], [9.237, 6.782, 17.514], [-0.11, 6.162, 21.424], [5.139, 9.663, 21.426], [1.342, 6.084, 17.855], [-0.065, 4.41, 23.379], [7.664, 2.66, 21.621], [7.667, 6.161, 21.619], [2.393, 4.334, 18.226], [6.324, 0.875, 19.729], [1.226, 5.784, 14.747], [3.873, 5.656, 17.436], [5.026, 6.088, 19.235], [9.014, 4.38, 18.98], [3.534, 9.783, 17.829], [7.995, 4.411, 23.432], [-0.256, 6.219, 19.21], [5.136, 2.662, 21.426], [2.746, 7.912, 23.434], [1.077, 2.712, 17.938], [8.967, 7.887, 19.723], [-0.115, 2.66, 21.422], [9.14, 2.66, 23.009], [2.744, 4.411, 23.437], [2.629, 7.858, 16.032], [5.186, 4.41, 23.382], [9.143, 9.66, 23.013], [8.978, 1.026, 19.517], [9.139, 6.16, 23.01], [-0.062, 0.912, 23.382], [3.114, 6.068, 15.578], [1.303, 4.411, 21.909], [2.416, 9.662, 21.622], [2.344, 0.879, 18.232], [5.139, 6.16, 21.425], [6.335, 9.641, 17.821], [6.266, 7.916, 19.772], [0.989, 4.428, 19.797], [7.997, 0.913, 23.437], [3.89, 9.661, 23.011], [6.553, 0.911, 21.911], [-0.216, 0.661, 14.595], [10.14, 9.661, 19.344], [7.614, 0.79, 18.046], [3.713, 2.601, 17.684], [2.414, 2.662, 21.624], [2.417, 6.16, 21.622], [5.097, 2.635, 19.306], [5.186, 0.912, 23.384], [1.303, 0.91, 21.907], [7.656, 7.954, 18.2], [7.414, 1.954, 14.878], [7.665, 9.661, 21.629], [1.305, 7.911, 21.908], [-0.178, 3.271, 15.272], [7.996, 7.908, 23.436], [-0.063, 7.912, 23.381], [6.552, 4.411, 21.908], [6.622, 6.119, 17.939], [2.289, 8.131, 17.947], [10.142, 2.71, 19.34], [7.419, 4.448, 18.065], [6.696, 2.701, 17.915], [5.785, 1.131, 12.904], [5.666, 5.076, 13.565], [4.79, 1.376, 15.329], [1.24, 4.052, 14.547], [3.46, 2.282, 15.921], [9.32, 6.246, 15.276], [4.605, 6.3, 14.32], [8.171, 8.157, 14.921], [1.41, 3.458, 12.951], [4.502, 7.872, 12.329], [8.558, 2.926, 15.742], [2.681, 3.866, 15.611], [3.828, 0.976, 19.631], [6.336, 4.39, 19.728], [5.413, 3.513, 14.16], [9.234, 1.786, 16.987], [0.284, 1.602, 15.942], [3.816, 7.763, 19.256]]}, "run_times": ["melt and quench of 2 cells with the learned potential PET-MAD, 64 runs (164 atoms): 3,128 to 5,920 s each on 4 vCPUs (AMD EPYC).", "r²SCAN relaxation, 128 runs (164 atoms): 128 to 1,549 s each on 16 vCPUs (AMD EPYC, Intel Xeon).", "HSE06 single point, 4 runs (164 atoms): 584 to 747 s each on 16 vCPUs (Intel Xeon)."]}